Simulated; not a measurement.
{"formula": "DyTiSi", "space_group": "P4/nmm", "property": "magnetic ground state among collinear orders", "method": {"name": "r²SCAN", "program": "our DFT code", "known_error": "On metals with no moment on V to Ni or in an f shell in our tests, it told rightly whether a magnet has a net moment or is an antiferromagnet in 4 of 7, gave moments to 7 of 18 that have no magnetic order, and made weak magnets' moments several times too large. Its competing phases and elements may have used one too. Put on one zero, their energies agreed within 0.13 meV per atom in nine of ten, but about one magnetic run in fifty ended in another state."}, "notes": ["The moments are spins alone, and a site's is that within a sphere whose radius is about 0.4 of its atom's shortest bond.", "The polarisation is averaged over about 0.1 eV.", "Dy is calculated as trivalent, with its 4f electrons held in the core, so their moment and levels are left out. Its PAW file is pslibrary's, regenerated with an added f projector that was set by agreement with VASP.", "r²SCAN can give a metal moments that are too large, or that the real one lacks, and can choose the wrong order."], "caution": "Some of these results are doubtful; see the notes after them.", "values": {"magnetic_order_without_4f_moments": "ferrimagnetic", "kind_of_order_is_decided_in_this_method": false, "net_moment_without_4f_moments_μB_per_formula_unit": 0.2, "magnetisation_without_4f_moments_T": 0.038, "site_moments_without_4f_moments_μB": {"Dy": [0.15, -0.18], "Ti": [0.68, -0.68], "Si": [0.01, -0.06]}, "spin_polarisation_at_fermi_level_percent_without_4f_moments": 21, "list_of_orders": [{"order": "parallel spins", "energy_meV_per_magnetic_atom": 0}, {"order": "the ground state's order (spins opposed in none of the Ti–Ti pairs at 2.84 Å, none at 4.01 Å and half at 7.65 Å)", "energy_meV_per_magnetic_atom": 16.7}, {"order": "spins opposed in none of the Ti–Ti pairs at 2.84 Å, none at 4.01 Å and all at 7.65 Å", "energy_meV_per_magnetic_atom": 39}, {"order": "spins opposed in 1/4 of the Ti–Ti pairs at 2.84 Å, half at 4.01 Å and none at 7.65 Å", "energy_meV_per_magnetic_atom": 53}]}, "structure": {"origin_choice": 2, "cell": {"a": 4.01, "c": 7.658}, "sites": [["Dy", "2c", 0.25, 0.25, 0.3486], ["Ti", "2a", 0.75, 0.25, 0], ["Si", "2c", 0.25, 0.25, 0.7635]], "relaxed_in": "r²SCAN", "starting_structure": "a calculated one from the Materials Project"}, "measured": ["The measured magnetic order of its Dy atoms is antiferromagnetic, at low temperature (quoted by Gupta and Suresh, arXiv:1408.3238, 2014). The calculation holds the 4f electrons of Dy in the core, and so leaves out their moments.", "The measured ordered moment of its Dy atoms is 9.4 ± 0.3 μB, at 2 K, by neutron diffraction, on a powder (Klosek, thesis, 2002). The calculation holds the 4f electrons of Dy in the core, and so leaves out their moments.", "A real order can be non-collinear, or repeat over a longer distance than any of the few arrangements that are calculated.", "An ordered moment that is measured by neutrons includes the orbital part, and in an antiferromagnet is lowered by zero-point fluctuations of the spins, while a calculated one is the spin within a sphere."], "ground_state": {"method": "r²SCAN", "program": "our DFT code", "energy_above_hull_meV_per_atom": 0}, "notes_on_the_results": {"notes": ["By their coarse meshes of k-points, the list's energies can be several meV off.", "The magnetic order is undecided, since the lowest states are too close to rank with confidence. The values are for one of them. Spins are parallel out to 6.34 Å, and opposed in half of the Ti–Ti pairs at 7.66 Å and in none at 8.02 Å.", "This is the lowest state found from 11 collinear starts. The list's distances and energies, per Ti, are from rougher runs with fewer k-points, on the structure relaxed from parallel spins. With the two compared states relaxed and with the full k-points, this state lies 3.9 meV per Ti below parallel spins. The list leaves out further states, from +64 up."]}}